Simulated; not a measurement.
{"formula": "RbCeIn2Cl6", "space_group": "R3", "property": "magnetic ground state among collinear orders", "method": {"name": "r²SCAN+U (U = 1 eV on Ce)", "program": "dft", "known_error": "On oxides and halides of Ce and uranium we have tested it on only two measured magnets, which are too few to give its error."}, "notes": ["The moments are spins alone, and a site's is that within a sphere whose radius is about 0.4 of its atom's shortest bond.", "In our tests on UO₂, CeO₂ and CeF₃, the gap in r²SCAN+U was about 1 to 3 eV too narrow (against the measured gaps in Chen and Kaltsoyannis, J. Phys. Chem. C 126, 11426, 2022; Lukens et al., Chemical Science, 2023; and Itoh et al., Journal of Luminescence, 2009)."], "caution": "Some of these results are doubtful; see the notes after them.", "values": {"magnetic_order": "ferromagnetic", "kind_of_order_is_decided_in_this_method": false, "net_moment_μB_per_formula_unit": 1.0, "magnetisation_T": 0.033, "site_moments_μB": {"Ce": 0.99}, "list_of_orders": [{"order": "spins opposed in 1/3 of the Ce–Ce pairs at 7.89 Å", "energy_meV_per_magnetic_atom": -0.1}, {"order": "spins opposed in all of the Ce–Ce pairs at 7.89 Å", "energy_meV_per_magnetic_atom": -0.1}, {"order": "spins opposed in 2/3 of the Ce–Ce pairs at 7.89 Å", "energy_meV_per_magnetic_atom": -0.1}, {"order": "parallel spins", "energy_meV_per_magnetic_atom": 0}]}, "structure": {"cell": {"a": 8.03, "c": 19.168}, "sites": [["Rb", "3a", 0, 0, 0], ["Ce", "3a", 0, 0, 0.4839], ["In", "3a", 0, 0, 0.271], ["In", "3a", 0, 0, 0.7797], ["Cl", "9b", 0.0043, 0.2618, 0.3864], ["Cl", "9b", 0.0045, 0.6011, 0.2192]], "relaxed_in": "r²SCAN+U (U = 1 eV on Ce)", "starting_structure": "a calculated one from the Alexandria database"}, "ground_state": {"method": "r²SCAN+U", "program": "dft", "energy_above_hull_meV_per_atom": 54}, "notes_on_the_results": {"notes": ["By their coarse meshes of k-points, the list's energies can be several meV off.", "The magnetic order is undecided, since the lowest states are too close to rank with confidence. One of them has opposed spins and no net moment, and the values are for another. The spins lie 7.9 Å or more apart and hardly couple, so they would be paramagnetic at all but the lowest temperatures.", "This is the lowest state found from five collinear starts. The list's distances and energies, per Ce, are from rougher runs with fewer k-points, on the structure relaxed from parallel spins. With the full k-points, and relaxed only where that promised a gain, the best other state lies within 0.1 meV per Ce of it. The list leaves out the state without moments, which lies at +981.", "The electrons with a U may settle in several states, and this is the lowest that a search found in this cell. The moment on Ce is the spin alone, without the orbital moment, which opposes the spin and is usually larger. A run that starts from free atoms' orbitals, with high parallel spins, ends instead in a metal. That lies 59 meV per atom above the lowest state that a search of the orbitals finds, with both on a starting guess that a learned potential had relaxed and DFT hadn't."]}}